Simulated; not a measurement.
{"formula": "Pd8InGa2", "space_group": "Immm", "property": "relaxed structure and formation energy", "method": {"name": "r²SCAN", "program": "dft", "known_error": "On alloys and other crystals with few anions or none in our tests, it missed measured formation enthalpies by 0.05 eV per atom and volumes by 1.5% on average. Its competing phases and elements may have used any of our builds. Put on one zero, their energies agreed within 0.13 meV per atom in nine of ten, but about one magnetic run in fifty ended in another state."}, "notes": ["A learned potential took the relaxation's first steps, and DFT finished it. No distortion of lower symmetry was looked for, except any that an order of spins or orbitals brings, so the crystal may be unstable against one.", "The hull is built from a list of measured and predicted phases of these elements, in the same method. Most of those were relaxed by a learned potential and then loosely by DFT, which in a few left the potential's cell as it was.", "In our tests the cohesive energies of 22 transition metals missed by 0.4 eV per atom on average, and a compound carries its elements' errors in proportion.", "The states at the Fermi level are averaged over about 0.1 eV.", "A label such as Pd1 counts that element's sites, in the structure's order.", "The formation energy is relative to fcc Pd (ferromagnetic in r²SCAN, unlike the real metal; the moments lower that metal by about 10 meV per Pd atom), tetragonal In and α-Ga.", "Our list of phases has no other structure of this formula, so none was compared."], "structure": {"cell": {"a": 4.069, "b": 6.884, "c": 12.197}, "sites": [["Pd", "4g", 0, 0.3027, 0], ["Pd", "4i", 0, 0, 0.1509], ["Pd", "8l", 0, 0.2215, 0.3358], ["In", "2b", 0, 0.5, 0.5], ["Ga", "4j", 0.5, 0, 0.3148]], "relaxed_in": "r²SCAN", "before_relaxation": {"source": "a calculated one from the Alexandria database", "space_group": "Immm", "cell": {"a": 4.111, "b": 6.952, "c": 12.308}, "sites": [["Pd", "4g", 0, 0.3028, 0], ["Pd", "4i", 0, 0, 0.1509], ["Pd", "8l", 0, 0.2214, 0.3359], ["In", "2b", 0, 0.5, 0.5], ["Ga", "4j", 0.5, 0, 0.3142]]}}, "values": {"formation_energy_eV_per_atom": -0.509, "energy_above_hull_meV_per_atom": 36, "cohesive_energy_eV_per_atom": 4.23, "band_gap_eV": 0.0, "states_at_fermi_level_per_eV_per_atom": 0.3, "unenhanced_sommerfeld_coefficient_mJ_per_K2_per_mol_of_atoms": 0.71, "density_g_per_cm3": 10.75, "volume_Å3_per_atom": 15.53, "magnetic_order": "none", "dimensions_of_bonding": 3, "is_polar": false, "nearest_neighbours_Å": {"Pd–Ga": 2.56, "Pd–Pd": 2.72, "Pd–In": 2.74}, "neighbours": {"Pd1": "2 Ga at 2.64 Å, 7 Pd (1 at 2.72, 2 at 2.78 and 4 at 2.86 Å) and 2 In at 2.91 Å", "Pd2": "8 Pd (2 at 2.72, 2 at 2.78 and 4 at 2.80 Å), 2 In at 2.74 Å and 2 Ga at 2.85 Å [cuboctahedron]", "Pd3": "3 Ga (2 at 2.56 and 1 at 2.65 Å), 8 Pd at 2.72 to 3.05 Å and 1 In at 2.77 Å", "In": "12 Pd (4 at 2.74, 4 at 2.77 and 4 at 2.91 Å) [cuboctahedron]", "Ga": "10 Pd at 2.56 to 2.85 Å"}, "shortest_distances_of_other_pairs_Å": {"In–Ga": 3.84}, "lowest_mixture_of_other_formulas": [{"formula": "Pd13Ga5", "space_group": "C2/m", "share_of_atoms": 0.545, "formation_energy_eV_per_atom": -0.558, "structure_is_from": "the Materials Project"}, {"formula": "Pd3In", "space_group": "I4/mmm", "share_of_atoms": 0.364, "formation_energy_eV_per_atom": -0.503, "structure_is_from": "the Materials Project"}, {"formula": "Pd2Ga", "space_group": "Pnma", "share_of_atoms": 0.091, "formation_energy_eV_per_atom": -0.645, "structure_is_from": "the Materials Project"}], "energy_above_that_mixture_meV_per_atom": 36}, "notes_on_the_results": {"notes": ["No lower state came from starting with parallel spins."]}, "run_times": {"relaxation_and_ground_state": ["The learned potential PET-MAD, first guess at the structure, which DFT may not use (11 atoms): 8 s on 4 vCPUs (Intel Xeon).", "r²SCAN single point, 5 runs (11 atoms): from 15 s (192 k-points, light settings) to 45 s (480 k-points) on 4 vCPUs (Intel Xeon), summing to 2.2 min.", "r²SCAN relaxation (11 atoms, 243 k-points, 5 steps): 17 s on 16 vCPUs (Intel Xeon).", "r²SCAN single point with band energies (11 atoms, 300 k-points, bands at 233 k-points): 43 s on 16 vCPUs (Intel Xeon).", "Together these used 26 vCPU-minutes."]}}